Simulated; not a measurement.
{"formula": "BaMgGe", "space_group": "P4/nmm", "property": "vacancy", "of": {"defect": "Mg vacancy", "charge": 0}, "method": {"name": "r²SCAN supercell, relaxed in a fixed cell", "program": "dft", "known_error": "In 25 pure metals the vacancy's energy was 0.3 eV from the measured one on average and up to 1.1 eV off; no alloy or metallic compound was checked, and of magnetic compounds only two oxides, whose O vacancies were 0.3 and 0.9 eV too high."}, "notes": ["It is in a supercell of 48 atoms that repeats every 12.2 Å.", "Its cell was run without spin, so no moment was looked for. The defect shifts the Fermi level of so small a cell, so the energy can lie 0.5 eV above a lone defect's.", "In the compound the chemical potential of Mg is at most its element's, and wherever it is lower, the vacancy costs less by as much."], "caution": "Some of these results are doubtful; see the notes after them.", "values": {"formation_energy_with_its_atom_put_in_its_element_eV": 1.87, "the_same_with_no_atom_moved_eV": 2.23, "element_as": "hcp Mg (space group P6_3/mmc)", "change_of_net_moment_muB": null}, "structure": {"origin_choice": 2, "cell": {"a": 4.675, "c": 7.899}, "sites": [["Ba", "2c", 0.25, 0.25, 0.3379], ["Mg", "2a", 0.75, 0.25, 0], ["Ge", "2c", 0.25, 0.25, 0.795]], "relaxed_in": "r²SCAN", "starting_structure": "a measured one from the Crystallography Open Database"}, "ground_state": {"method": "r²SCAN", "program": "dft", "energy_above_hull_meV_per_atom": 0, "magnetic_order": "none"}, "notes_on_the_results": {"notes": ["The energy with no atom moved is rough, since it adds the gain by relaxing as found on the relaxation's coarser k-points.", "Relaxing moves the nearest atoms: 4 Ge by 0.13 Å outwards; 4 Mg by 0.04 Å outwards.", "The final run's finer k-points raised the vacancy's energy by 0.10 eV, which is included. A learned potential (PET-OMat) gave DFT its first guess, and found no other low minimum by pushing the atoms around this vacancy.", "The remaining notes are on the crystal's structure and ground state.", "Learned potentials relaxed some other structures of this formula and put them higher, and DFT didn't calculate them, so one may still be lower."]}, "run_times": {"this_property": ["The learned potential PET-OMat, relaxations of a supercell with a vacancy (47 atoms, 1 defect position): 25 s on 16 vCPUs (AMD EPYC).", "r²SCAN relaxation in a fixed cell, 2 runs (16 k-points): 20 s (48 atoms, 5 steps) and 26 s (47 atoms, 4 steps) on 16 vCPUs (AMD EPYC).", "r²SCAN single point, 2 runs (6 atoms): 6 s (128 k-points) and 17 s (1,000 k-points) on 4 vCPUs (AMD EPYC).", "r²SCAN single point, 2 runs (47 atoms): 15 s (16 k-points) and 84 s (5×5×5 k-mesh) on 16 vCPUs (AMD EPYC).", "Together these used 47 vCPU-minutes.", "Its runs, timed or not, include those on the perfect crystal, but not any shared ones behind its element's energy."]}}